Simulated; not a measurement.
{"formula": "Mg6SeS5", "space_group": "C2/m", "property": "point defect", "of": {"defect": "S vacancy", "site": ["S", "4g", 0, 0.3336, 0]}, "method": {"name": "DD-RSH-CAM supercell at one k-point, with the atoms held where r²SCAN left them after a search in PBEsol, and corrected for its size", "program": "VASP 6.6.1, with our DFT code for the band gap and the permittivities, and pydefect 0.10.1 for the correction", "known_error": "Seven anion vacancies' levels were 0.2 eV from measured ones on average."}, "notes": ["The remaining notes are on the crystal's structure and ground state.", "The gap in r²SCAN is typically 20 to 30% too narrow, by our tests."], "caution": "Some of these results are doubtful; see the notes after them.", "values": {"host_band_gap_eV": 4.13, "stable_charges": [2, 1, 0], "further_charges_may_be_stable": true, "transition_levels": [{"charges": "+2/+1", "above_valence_band_eV": 2.63, "below_conduction_band_eV": 1.5}, {"charges": "+1/0", "above_valence_band_eV": 2.91, "below_conduction_band_eV": 1.23}]}, "structure": {"cell": {"a": 6.43, "b": 11.138, "c": 6.428, "beta": 109.47}, "sites": [["Mg", "4i", 0.2568, 0, 0.7463], ["Mg", "8j", 0.245, 0.3293, 0.7475], ["Se", "2a", 0, 0, 0], ["S", "2d", 0, 0.5, 0.5], ["S", "4g", 0, 0.3336, 0], ["S", "4h", 0, 0.1667, 0.5]], "relaxed_in": "r²SCAN", "starting_structure": "a calculated one from the Alexandria database"}, "ground_state": {"method": "r²SCAN", "program": "our DFT code", "energy_above_hull_meV_per_atom": 9, "magnetic_order": "none"}, "notes_on_the_results": {"notes": ["Charges from +2 to 0 were calculated, in a supercell of 48 atoms whose images lie 9.8 Å apart. There, at one mean-value k-point, away from Γ, VASP relaxed nine defect structures with PBEsol, and then, with r²SCAN, the best at each charge that the defect held. A relaxation stops, often at its first step in the second functional, once it is predicted to gain under 4 meV more in the first or 8 meV in the second, and that gain is counted. One that runs out of steps may have up to 50 meV left. The size correction (after Kumagai and Oba) uses a static permittivity of 15.3. Of three sites it is on the one that is lowest at a charge of +2, by 0.14 and 0.17 eV in PBEsol. Its other charges were started only there, and on another site its levels may differ.", "VASP then ran DD-RSH-CAM on three of the defect's structures and on the perfect cell, with the atoms held. Those are the states that were stable in r²SCAN or might become so, and the hybrid hasn't tested any other charge. The valence-band top is the perfect cell's highest level, moved by r²SCAN's step from its k-point to the true top, and the gap of 4.1 eV is DD-RSH-CAM's by our DFT code. DD-RSH-CAM's share of exact exchange falls from 100% at short range to 20% at long range, which is the inverse of the crystal's electronic permittivity, and is half way between at 0.4 Å.", "As the Fermi level rises through the gap, the defect's charge goes from +2 to +1, then 0. (+2/+1) lies 2.63 eV above the valence-band top and 1.50 eV below the conduction-band bottom. (+1/0) lies 2.91 eV above the valence-band top and 1.23 eV below the conduction-band bottom. No negative state was found to be stable in the gap.", "Counting from the valence-band top, the study from r²SCAN's energies, in HSE06's gap of 3.5 eV, has (+2/+1) at 2.29 eV; (+1/0) at 2.63 eV. That puts (+2/+1) 1.25 eV and (+1/0) 0.90 eV below HSE06's conduction-band bottom.", "At a charge of +2, its 6 nearest Mg (at first 2.61 Å away) move about 0.3 Å outwards. At a charge of +1, with one unpaired electron, its 6 nearest Mg (at first 2.61 Å away) move about 0.1 Å outwards. At a charge of 0, its 6 nearest Mg (at first 2.61 Å away) move about 0.1 Å inwards.", "No run was made at a negative charge, since the search stops where PBEsol shows no level of the defect's own for more electrons, so such a state isn't ruled out."]}, "run_times": {"this_property": ["Our DFT code, r²SCAN DFPT permittivity and Born charges with their ground state (12 atoms, 36 k-points, further k-points of its own for the field's response): 26 s on 16 vCPUs (AMD EPYC).", "Our DFT code, RPA@r²SCAN dielectric matrix at one q-point with its ground state (12 atoms, 3 k-points, 905 empty bands, 150 eV screening cutoff): 12 s on 16 vCPUs (AMD EPYC).", "Our DFT code, DD-RSH-CAM single point (12 atoms, 3×3×3 k-mesh): 24 s on 16 vCPUs (AMD EPYC).", "Our DFT code, DD-RSH-CAM's screened stand-in single point with band energies (12 atoms, 3×3×3 k-mesh, bands at 3 k-points): 45 s on 16 vCPUs (AMD EPYC).", "Our DFT code, r²SCAN single point (12 atoms, 36 k-points): 8 s on 4 vCPUs (AMD EPYC).", "Our DFT code, HSE06 single point with band energies (12 atoms, 3×3×3 k-mesh, bands at 3 k-points): 40 s on 16 vCPUs (AMD EPYC).", "Our DFT code, r²SCAN single point with band energies (12 atoms, 100 k-points, bands at 4 k-points): 9 s on 4 vCPUs (AMD EPYC).", "Our DFT code, r²SCAN DFPT Γ-point phonons, permittivity and Born charges with their ground state (12 atoms, 36 k-points, further k-points of its own for the field's response): 37 s on 16 vCPUs (AMD EPYC).", "pydefect, finite-size charge corrections, 10 runs: 1 to 2 s each on 4 vCPUs, summing to 19 s.", "Its runs, timed or not, include those on the perfect crystal, and the semilocal search for the defect's structures."]}}